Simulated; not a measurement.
{"film": "amorphous In–Ga–Zn oxide (In:Ga:Zn = 1:2:1)", "defect": "one added H", "method": "Plane-wave PAW DFT in VASP 6.6.1, with the potentials In_d, Ga_d_GW, Zn, O and H, at 450 eV, in a periodic amorphous cell of about 72 metal atoms, made self-consistent at the one k-point (¼, ¼, ¼). Each run begins with a rough one in PBEsol, which in a charged cell gives a BRMIX warning, as it starts from neutral atoms. Every run is a single point at a structure that r²SCAN relaxed in our DFT code, in a cell that a learned potential had quenched. A defect's structure is a minimum from a search about one site. It needn't be the lowest there, nor its charge the stable one. The cell has one defect for about 100 O, and a uniform background cancels any charge. Its O are matched to the perfect film's by the least movement, which also names any vacant site, and a distance from the defect is from the nearest of that site and its H. The O K edge is the absorption of X-rays by one O's 1s electron, in the dipole approximation, as the mean of three polarisations. The cell is made self-consistent, without spin, with a whole 1s electron or half of one taken from that O and from the cell, in the meta-GGA r²SCAN or LAK. With that density held, the empty levels are found at four special k-points. A line's energy is its level, plus the cost in total energy of the whole hole in the same functional, plus one constant for each method, which puts crystalline ZnO's highest peak at 537.6 eV, the median of seven published spectra, which span 1.1 eV. Lines are Gaussians, 1 eV wide at half height, and there are no vibrations or excitations of a second electron. Everything is for 528 to 548 eV. The edge is where the cross-section first reaches 0.25 Mb, the mean energy is weighted by it, and a peak is a maximum that stands out by 3% of the highest. An initial-state shift is the depth of r²SCAN's 1s level with no hole, less the mean in the perfect cell. For that, the levels of the half of the atoms that lie furthest from the defect are aligned with the perfect cell's. The O is the hydroxyl's, or at a vacancy the one within 4 Å whose level the vacancy changes most, up or down. It's compared with the O at the same site of the perfect film. A film's spectrum would be the mean over all its O. The initial-state shifts aren't corrected for the charged defect's periodic images or background. In, Ga and Zn count as bonded to O within 2.65, 2.35 and 2.5 Å, and to H within 2.45, 2.2 and 2.25, and H to O within 1.3.", "film's_making": "The film is modelled by 8 cubic, periodic and stoichiometric cells of 171 atoms, with no surface and no hydrogen of their own. A learned potential cooled each from a melt, at 10 K/ps from 1,900 to 700 K, at no pressure. r²SCAN relaxed the cells to zero pressure, though a cube keeps a shear stress of about 1 GPa, and aged them: it put a vacancy (neutral, and +2) or a proton at each O, or a hydride beside each metal atom, relaxed, undid that and relaxed again, and kept any form that was over 0.04 eV lower with no O–O or metal–metal bond. A wider search can still find lower ones. A sputtered or ALD film isn't made so, and its structure may differ.", "known_errors": "At three sites in r²SCAN with a whole hole, a 3×3×3 mesh in place of the four k-points changed the cross-section by 1% on average, and moved the edge and peaks by at most 0.1 eV, though a faint peak can come or go. No larger cell was tried, and no second code has repeated a spectrum.", "lab_check": "Six measured peaks of crystalline β-Ga₂O₃, In₂O₃ and Mg(OH)₂ were compared with our nearest ones. On the scale that we had fixed beforehand, from the highest peaks of ZnO and MgO, r²SCAN's with a whole hole were 1.0 eV off on average, or 30% of the peaks' spacing, which misses our bar of 15%. That matched different peaks of MgO, so after seeing the spectra we set the scale here on ZnO alone. On it the miss is 0.5 eV (15%) with a whole hole in either functional, which is no fresh test. Half a hole does as well on the oxides, but gives no separate first peak in the hydroxide. The heights weren't checked, and we found no measured spectrum of a film like these or of a defect.", "series": "O K edges: added H atoms in amorphous In–Ga–Zn oxide (In:Ga:Zn = 1:2:1)", "cell": {"name": "cell 7, site 97", "atoms_with_no_defect": "In18 Ga36 Zn18 O99", "side_Å": 12.81, "film's_density_g/cm³": 5.66}, "charge": "+1", "hydrogen_is": "a hydroxyl", "atoms_within_4_Å_of_the_defect_or_described_below,_by_their_numbers_in_this_cell,_xyz_in_Å": "H 171: 0.00 0.00 0.00; O 161: 0.76 -0.55 0.35; O 97: -1.35 0.79 -0.31; Zn 62: -0.27 -0.08 2.29; In 5: -1.90 -1.38 -0.45; O 76: -0.72 -0.89 -2.22; O 118: 1.00 1.43 -1.85; Ga 26: -1.00 0.97 -2.15; In 13: 2.29 -0.21 -1.31; Ga 43: 1.17 -2.50 0.49; O 94: -1.92 -1.08 1.79; Ga 47: -1.69 2.19 0.91; O 145: -0.49 1.85 2.27; O 75: -0.74 -3.07 0.23; Zn 61: 0.55 3.28 -0.85; O 99: 3.01 -1.66 0.23; O 81: 2.51 0.87 2.40; O 134: 0.88 -2.87 2.25; O 104: -1.19 3.63 -0.12; O 135: 1.97 -1.50 -3.00; Zn 65: -3.59 0.04 1.64; Zn 68: 3.74 -0.19 1.31; O 113: -3.95 -0.38 -0.36", "O": "atom 161", "is": "a hydroxyl's O", "neighbours_(and_how_many_O_each_metal_has)": "Ga at 1.99 Å (5 O), Zn at 2.25 Å (4 O), In at 2.28 Å (6 O); H at 1.003 Å", "from_the_defect_Å": 1.0, "in_the_perfect_film": "Ga at 1.89 Å (5 O), Zn at 2.04 Å (4 O), In at 2.19 Å (6 O), In at 2.32 Å (7 O)", "moved_from_there_Å": 0.34, "initial-state_shift_in_r²SCAN_eV": 0.66, "of_which_the_change_from_the_perfect_film_eV": 0.91, "absorption_in_the_perfect_film": {"cross-section_in_Mb_at_every_0.5_eV_from_528_eV": {"r²SCAN, whole hole": "0.00 0.00 0.00 0.00 0.00 0.02 0.08 0.19 0.31 0.45 0.51 0.54 0.69 0.92 1.04 1.05 1.07 0.94 0.77 0.74 0.77 0.81 0.78 0.65 0.50 0.40 0.37 0.40 0.47 0.45 0.36 0.34 0.36 0.35 0.37 0.39 0.38 0.36 0.36 0.36 0.35", "r²SCAN, half a hole": "0.00 0.00 0.00 0.00 0.01 0.05 0.13 0.24 0.39 0.46 0.45 0.45 0.57 0.75 0.89 1.07 1.34 1.27 0.99 0.85 0.89 1.01 1.04 0.89 0.69 0.54 0.52 0.58 0.58 0.48 0.43 0.44 0.43 0.43 0.46 0.46 0.43 0.42 0.42 0.41 0.39", "LAK, whole hole": "0.00 0.00 0.00 0.00 0.00 0.03 0.09 0.19 0.31 0.44 0.50 0.53 0.68 0.91 1.05 1.09 1.04 0.85 0.71 0.69 0.72 0.77 0.77 0.64 0.49 0.38 0.35 0.38 0.46 0.45 0.37 0.34 0.35 0.35 0.37 0.39 0.37 0.36 0.35 0.35 0.34"}, "peaks_in_eV_(and_Mb)": {"r²SCAN, whole hole": "535.9 (1.07), 538.6 (0.81), 542.1 (0.47), 545.5 (0.39)", "r²SCAN, half a hole": "536.2 (1.37), 538.8 (1.05), 541.7 (0.60), 545.2 (0.47)", "LAK, whole hole": "535.6 (1.09), 538.7 (0.78), 542.2 (0.47), 545.5 (0.39)"}, "edge_eV": {"r²SCAN, whole hole": 531.77, "r²SCAN, half a hole": 531.53, "LAK, whole hole": 531.77}, "mean_energy_eV": {"r²SCAN, whole hole": 538.6, "r²SCAN, half a hole": 538.87, "LAK, whole hole": 538.59}}, "absorption_with_the_defect": {"cross-section_in_Mb_at_every_0.5_eV_from_528_eV": {"r²SCAN, whole hole": "0.00 0.00 0.00 0.00 0.00 0.00 0.00 0.00 0.02 0.08 0.18 0.32 0.47 0.54 0.63 0.79 0.90 0.95 1.07 1.13 1.04 1.09 1.30 1.33 0.92 0.59 0.51 0.51 0.49 0.48 0.44 0.37 0.32 0.32 0.34 0.33 0.34 0.43 0.46 0.40 0.36", "r²SCAN, half a hole": "0.00 0.00 0.00 0.00 0.00 0.00 0.00 0.02 0.05 0.12 0.22 0.35 0.39 0.40 0.51 0.67 0.85 1.04 1.12 0.98 0.86 0.82 0.87 1.17 1.36 1.14 0.92 0.82 0.83 0.81 0.65 0.50 0.46 0.46 0.41 0.37 0.45 0.54 0.50 0.44 0.44", "LAK, whole hole": "0.00 0.00 0.00 0.00 0.00 0.00 0.00 0.00 0.02 0.07 0.15 0.28 0.45 0.53 0.61 0.78 0.92 0.98 1.06 1.13 1.06 1.05 1.23 1.31 0.96 0.61 0.49 0.47 0.45 0.46 0.44 0.38 0.33 0.31 0.32 0.33 0.33 0.40 0.46 0.41 0.36"}, "peaks_in_eV_(and_Mb)": {"r²SCAN, whole hole": "537.4 (1.13), 539.3 (1.38), 546.9 (0.46)", "r²SCAN, half a hole": "536.9 (1.12), 539.9 (1.36), 546.6 (0.54)", "LAK, whole hole": "537.5 (1.13), 539.3 (1.33), 547.0 (0.46)"}, "edge_eV": {"r²SCAN, whole hole": 533.27, "r²SCAN, half a hole": 533.11, "LAK, whole hole": 533.39}, "mean_energy_eV": {"r²SCAN, whole hole": 539.47, "r²SCAN, half a hole": 540.02, "LAK, whole hole": 539.49}}, "change_from_the_perfect_film_eV": {"edge": {"r²SCAN, whole hole": 1.5, "r²SCAN, half a hole": 1.58, "LAK, whole hole": 1.62}, "mean energy": {"r²SCAN, whole hole": 0.87, "r²SCAN, half a hole": 1.15, "LAK, whole hole": 0.9}}, "run_times": ["r²SCAN ground state, with core levels and field gradients, in VASP, 2 runs (171 to 172 atoms): 662 to 1,301 s each on 16 vCPUs (AMD EPYC).", "r²SCAN single point with a core hole, and its absorption at that density, in VASP, 2 runs (171 to 172 atoms): 3,315 to 3,790 s each on 16 vCPUs (AMD EPYC).", "r²SCAN single point with half a core hole, and its absorption at that density, in VASP, 2 runs (171 to 172 atoms): 2,033 to 2,458 s each on 16 vCPUs (AMD EPYC, Intel Xeon).", "LAK single point with a core hole, and its absorption at that density, in VASP, 2 runs (171 to 172 atoms): 2,422 to 3,456 s each on 16 vCPUs (AMD EPYC).", "LAK ground state, with core levels and field gradients, in VASP, 2 runs (171 to 172 atoms): 570 to 1,096 s each on 16 vCPUs (AMD EPYC)."]}